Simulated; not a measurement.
{"formula": "Ca4MgAg5", "space_group": "P4/mmm", "property": "Bader charges", "method": {"name": "r²SCAN, with Bader's analysis of the density", "program": "our DFT code", "known_error": "In our tests on over 100 crystals, our DFT code's and VASP's mean charges of an element differed by 0.01 e in the median, and by about 0.3 e at most, in perchlorates, where our DFT code's match a calculation with all the electrons."}, "notes": ["Sites are numbered by element in the order of the structure's list, and are given only where an element's atoms differ by 0.05 e or more.", "A Bader charge is not an oxidation state: in a salt it's usually smaller, and in an alloy it also counts how the atoms share the space.", "Our own script averages the atoms' charges, and gives any maximum of the density on a bond between two like atoms of a non-metal or metalloid to those atoms.", "Electrons between the atoms, as in an electride, count as an atom's unless the density has a maximum there."], "structure": {"cell": {"a": 3.609, "c": 18.134}, "sites": [["Ca", "2g", 0, 0, 0.1882], ["Ca", "2g", 0, 0, 0.3959], ["Mg", "1a", 0, 0, 0], ["Ag", "1d", 0.5, 0.5, 0.5], ["Ag", "2h", 0.5, 0.5, 0.0804], ["Ag", "2h", 0.5, 0.5, 0.2919]], "relaxed_in": "r²SCAN", "starting_structure": "a calculated one from the Alexandria database"}, "values": {"mean_charges_e": {"Ca": 1.33, "Mg": 1.48, "Ag": -1.36}, "charges_of_unlike_sites_e": {"Ag1": -1.32, "Ag2": -1.41, "Ag3": -1.33}, "mean_basin_volumes_Å3": {"Ca": 14.9, "Mg": 7.5, "Ag": 33.8}}, "ground_state": {"method": "r²SCAN", "program": "our DFT code", "energy_above_hull_meV_per_atom": 37, "magnetic_order": "none"}, "run_times": {"this_property": ["Our DFT code, r²SCAN single point with Bader charges (10 atoms, 392 k-points): 32 s on 4 vCPUs (AMD EPYC)."]}}